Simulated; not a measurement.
{"formula": "Sr4Al6O12(SO4)", "space_group": "I-43m", "property": "surface energy and band edges", "of": {"face": "(2 1 1)", "terminations": ["half a plane of Sr, with 3 O at 0.55 Å beneath it as cut", "half a plane of Sr, with 3 O at 0.66 Å beneath it as cut"]}, "method": {"name": "r²SCAN on a slab", "program": "dft"}, "notes": ["The cut leaves half of one plane on each side, and a face that ends in a whole plane can have very different values.", "The cut breaks 9.1 Sr–O (2.42 to 2.73 Å) and 3.6 Al–O (1.74 Å) bonds per nm², for the two new faces together.", "The slab's two sides differ, so its energy and stress are their means, and any pair of numbers is in the order of the terminations.", "The slab is bare and stoichiometric. A learned potential (PET-OMat) chose its cut and starting positions, from which r²SCAN relaxed it, with its middle held.", "The remaining notes are on the crystal's structure and ground state.", "The gap in r²SCAN is typically 20 to 30% too narrow, by our tests."], "caution": "Some of these results are doubtful; see the notes after them.", "structure": {"cell": {"a": 9.494}, "sites": [["Sr", "8c", 0.2374, 0.2374, 0.2374], ["Al", "12d", 0.25, 0.5, 0], ["S", "2a", 0, 0, 0], ["O", "8c", 0.0899, 0.0899, 0.0899], ["O", "24g", 0.1588, 0.1588, 0.4902]], "relaxed_in": "r²SCAN", "starting_structure": "a calculated one from the Open Quantum Materials Database", "slab": {"atoms": 135, "thickness_A": 19.4, "surface_cell": {"a": 8.22, "b": 13.43, "gamma": 90.0}}}, "values": {"mean_surface_energy_J_per_m2": null, "ionisation_energy_eV": null, "electron_affinity_eV": null}, "ground_state": {"method": "r²SCAN", "program": "dft", "energy_above_hull_meV_per_atom": 9, "magnetic_order": "none"}, "notes_on_the_results": {"notes": ["More than 3.5 Å below the face, neighbouring atoms move 0.5 Å against each other as the slab relaxes, so it may no longer be a piece of this crystal. So its figures are unreliable, and none is given as a value.", "The remaining notes are on the crystal's structure and ground state.", "The crystal lies 9 meV per atom above another structure of this formula, in space group Aem2."], "on_the_method": {"known_error": "None applies, since it gives no value."}}, "run_times": {"this_property": ["The learned potential PET-OMat, first guess at the structure, which DFT may not use (27 atoms): 10 s on 4 vCPUs (AMD EPYC).", "The learned potential PET-OMat, screening and relaxations of candidate slabs, 8 runs: from 8 s (at most 128 atoms) to 8.4 min (at most 128 atoms, 5 faces) on 16 vCPUs, summing to 42 min.", "r²SCAN single point, 24 runs: from 6 s (27 atoms, 36 k-points) to 18 min (135 atoms, 35 k-points, cell with vacuum) on 16 vCPUs, summing to 76 min.", "r²SCAN single point, 4 runs (27 atoms): from 33 s (54 k-points) to 90 s (48 k-points) on 4 vCPUs (Intel Xeon), summing to 4.0 min.", "r²SCAN relaxation in a fixed cell, 2 runs (4 k-points, cell with vacuum): 49 s (81 atoms, 10 steps) and 3.3 min (135 atoms, 9 steps) on 16 vCPUs.", "r²SCAN single point with band energies (135 atoms, 6 k-points, bands at 17 k-points, cell with vacuum): 1.9 min on 16 vCPUs (AMD EPYC).", "r²SCAN single point with band energies (27 atoms, 3×3×3 k-mesh, bands at 1 k-point): 22 s on 4 vCPUs (Intel Xeon).", "HSE06 single point (27 atoms, 3×3×3 k-mesh): 10 s on 16 vCPUs (AMD EPYC).", "Together these used 33 vCPU-hours.", "These runs were for 7 cuts of its faces together."]}}